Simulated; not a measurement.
{"formula": "Sr3EuRhO6", "space_group": "R-3c", "property": "lattice thermal conductivity", "of": {"temperature_K": 300}, "method": {"name": "the phonons' Boltzmann equation with three-phonon, four-phonon and isotope scattering but none by spins, and wave-like tunnelling between branches, on forces from r²SCAN", "program": "The DFT code, phono3py 4.13 and FourPhonon 1.3, with our own scripts for the force constants", "known_error": "In our test of r²SCAN near 300 K on 44 crystals that are bonded in three dimensions, it lay typically 13% above single crystals' measured values and 50% above polycrystals', and one in ten was off by a factor of 2. None of those was a metal or a magnet, or held hydrogen."}, "notes": ["The crystal is taken as perfectly ordered, and any mixing of its elements on one kind of site, as in a solid solution, would usually lower the conductivity, and greatly if their masses differ widely.", "The conductivity is a mean over directions, for the perfect lattice as it is at 0 K, whether or not that survives to this temperature.", "The force constants were fitted to the forces in 64 randomly displaced supercells, with Born charges found by perturbation theory with PBEsol+U, on the crystal as relaxed in that, with a U of 8.8 eV on Eu.", "The forces are those of the antiferromagnetic state that was calculated, at 0 K. Heat that the spins carry is left out, and so is their scattering of phonons. That scattering would lower the lattice's part, above all where the spins are disordered. In our test at 300 K, MnF₂, MnO and MnTe, and NiO and Fe₂O₃ with a U, came out at 0.7 to 1.4 times their measured conductivities, but Cr₂O₃ at 3.4 times.", "The strongest bonds set the cubic forces' share, which says little of a loosely held atom.", "The carriers' medians are weighted by the heat that each mode carries, and that of the free path needn't be the product of the other two. These medians follow whichever modes still carry the heat, so more scattering can raise them.", "Branches are counted from the lowest at each wavevector.", "The phonons' mesh has 375 wavevectors, and a listed mode's share of the heat is that of all its equivalent wavevectors together. The modes nearest Γ also stand for the longer waves that the mesh misses, so their shares, and those of the lowest frequencies, depend on the mesh.", "Tunnelling between branches is in the conductivity, and is left out of the shares of the heat and of the medians.", "The heat capacity and the diffusivity too are the vibrations' alone.", "Wavevectors q are in the reciprocal axes of the conventional cell.", "The remaining notes are on the crystal's structure and ground state.", "r²SCAN puts Eu's filled 4f levels too high, which narrows the gap of a compound of divalent Eu or closes it, and its volume can be 5% too small. It also binds trivalent Eu too weakly, by about 0.6 eV for each Eu atom beyond its usual error, in our test against measurement.", "Beside the open 4f shell of trivalent Ce, Eu or Yb, the gap in r²SCAN usually opens at the 4f levels, and was 4 to 8 times too narrow in our tests on five oxides.", "r²SCAN can choose the wrong magnetic order, or give one to a crystal that really has none."], "caution": "The crystal's structure or ground state is in some doubt; see the notes after the results.", "values": {"conductivity_W_per_m_K": 4.4, "conductivity_by_axis_W_per_m_K": {"a": 3.6, "b": 3.6, "c": 6.0}, "isotopically_pure_conductivity_W_per_m_K": 4.4, "conductivity_in_100_nm_grains_W_per_m_K": 3.2, "conductivity_by_axis_within_one_100_nm_grain_W_per_m_K": {"a": 2.6, "b": 2.6, "c": 4.4}, "frequency_below_which_heat_is_carried_in_100_nm_grains_cm-1": {"50%": 78, "90%": 194}, "percent_of_heat_by_the_lowest_three_branches_in_100_nm_grains": 60, "lattice_thermal_diffusivity_mm2_per_s": 1.8, "isochoric_heat_capacity_MJ_per_m3_K": 2.43, "heat_carriers": {"median_free_path_nm": 25, "median_speed_km_per_s": 2.8, "median_lifetime_ps": 7.7, "percent_of_heat_capacity_that_carries_half_the_heat": 0.95}, "frequency_below_which_heat_is_carried_cm-1": {"50%": 64, "90%": 163}, "percent_of_heat_by_frequency_cm-1": {"0 to 25": 6, "25 to 50": 30, "50 to 75": 21, "75 to 100": 20, "100 to 125": 6, "125 to 150": 5, "150 to 175": 3, "175 to 200": 2, "200 to 225": 2, "225 to 250": 1, "over 250": 4}, "percent_of_heat_by_branch": {"1": 20, "2": 23, "3": 26, "4": 5, "5": 5, "6": 1, "7 to 66": 20}, "modes_that_carry_the_most_heat": [{"branch": 3, "at": "q = (1/5, 0, 0)", "equivalent_wavevectors": 6, "frequency_cm-1": 41, "speed_km_per_s": 5.1, "lifetime_ps": 21, "percent_of_heat": 5.6}, {"branch": 3, "at": "q = (0, 0, 1/5)", "equivalent_wavevectors": 2, "frequency_cm-1": 36, "speed_km_per_s": 6.1, "lifetime_ps": 46, "percent_of_heat": 4.4}, {"branch": 1, "at": "q = (1/5, 0, 0)", "equivalent_wavevectors": 6, "frequency_cm-1": 22, "speed_km_per_s": 2.8, "lifetime_ps": 37, "percent_of_heat": 3.0}, {"branch": 3, "at": "q = (1/5, 0, 1/5)", "equivalent_wavevectors": 6, "frequency_cm-1": 55, "speed_km_per_s": 5.4, "lifetime_ps": 12, "percent_of_heat": 3.0}, {"branch": 2, "at": "q = (1/5, 0, 0)", "equivalent_wavevectors": 6, "frequency_cm-1": 25, "speed_km_per_s": 3.2, "lifetime_ps": 28, "percent_of_heat": 2.9}, {"branch": 3, "at": "q = (0, 1/5, 1/5)", "equivalent_wavevectors": 6, "frequency_cm-1": 52, "speed_km_per_s": 5.3, "lifetime_ps": 12, "percent_of_heat": 2.9}, {"branch": 2, "at": "q = (0, 1/5, 1/5)", "equivalent_wavevectors": 6, "frequency_cm-1": 32, "speed_km_per_s": 3.2, "lifetime_ps": 28, "percent_of_heat": 2.5}, {"branch": 2, "at": "q = (1/5, 0, 1/5)", "equivalent_wavevectors": 6, "frequency_cm-1": 32, "speed_km_per_s": 3.1, "lifetime_ps": 27, "percent_of_heat": 2.2}], "heat_capacity_weighted_anharmonic_linewidth_percent_of_frequency": 1.9, "cubic_forces_at_classical_thermal_displacements_percent_of_harmonic": 15, "four_phonon_percent_of_heat_carrying_phonons_scattering": 5, "tunnelling_percent_of_conductivity": 9}, "structure": {"cell": {"a": 9.801, "c": 11.447}, "sites": [["Sr", "18e", 0.3695, 0, 0.25], ["Eu", "6a", 0, 0, 0.25], ["Rh", "6b", 0, 0, 0], ["O", "36f", 0.0247, 0.1819, 0.392]], "relaxed_in": "r²SCAN", "starting_structure": "a calculated one from the Materials Project"}, "ground_state": {"method": "r²SCAN", "program": "dft", "energy_above_hull_meV_per_atom": 0, "magnetic_order": "antiferromagnetic"}, "notes_on_the_results": {"notes": ["The conductivity would be 5% higher without four-phonon scattering, and unchanged in the relaxation-time approximation.", "Our own correction for the longest sound waves, which phono3py's mesh samples poorly, gives 12% of the conductivity.", "The grains' walls are taken to scatter every phonon. The conductivity in grains includes 0.39 W/(m K) of tunnelling, which was calculated again with the walls' scattering added to the modes' widths. The values by axis within one grain include tunnelling.", "Tunnelling isn't calculated again for the mean values without four-phonon scattering and with one isotope of each element, but is held at 0.39 W/(m K).", "By the fitted force constants, the lowest optical mode at Γ is 89 cm⁻¹, moving the atoms mostly perpendicular to c, with 69% of its kinetic energy on Eu and 21% on Sr; and the lowest mode of the waves that double the cell, at q = (1/2, 0, 1/2), is 64 cm⁻¹, moving the atoms mostly perpendicular to c, with 41% of its kinetic energy on Sr, 36% on Eu, 13% on O and 10% on Rh. A mode can be low because its atoms are heavy, so these shares needn't show which atom is held most loosely.", "A separate calculation of its harmonic spectrum, by frozen waves, found no imaginary mode at its own wavevectors.", "The remaining notes are on the crystal's structure and ground state.", "Its Eu has a moment of about 6 μB, which marks it as trivalent, or nearly so. The real trivalent ion has no moment in its ground state, since its orbital moment, which is left out here, cancels its spin. r²SCAN also puts its one empty majority-spin 4f level at or just above the Fermi level, which closes any real gap or makes it far too narrow."]}, "run_times": {"this_property": ["Drawing of randomly displaced supercells: 2 s on 4 vCPUs (AMD EPYC).", "r²SCAN single point, 68 runs (spin-polarised): from 68 s (66 atoms, 18 k-points) to 9.0 min (110 atoms, 36 k-points) on 16 vCPUs (AMD EPYC), summing to 3.3 h.", "PBEsol+U single point, 5 runs (22 atoms, spin-polarised): from 16 s (32 k-points) to 62 s (128 k-points) on 4 vCPUs (AMD EPYC), summing to 2.2 min.", "PBEsol+U search for the lowest filling of the orbitals, 2 runs (22 atoms, 3×3×3 k-mesh, spin-polarised, light settings): 30 s to 2.9 min each on 4 vCPUs (AMD EPYC).", "PBEsol+U relaxation (22 atoms, 32 k-points, spin-polarised, 6 steps): 16 s on 16 vCPUs (AMD EPYC).", "PBEsol+U single point with band energies, 3 runs (22 atoms, 128 k-points, spin-polarised): from 31 s (bands at 43 k-points) to 31 s (bands at 37 k-points) on 16 vCPUs (AMD EPYC), summing to 93 s.", "PBEsol+U DFPT permittivity and Born charges with their ground state (22 atoms, 54 k-points, 96-point k-mesh for the field's response in a reduced basis, spin-polarised): 4.9 min on 16 vCPUs (AMD EPYC).", "phono3py and FourPhonon, phonon Boltzmann transport with three-phonon scattering and randomly sampled four-phonon processes, after a fit of force constants to given forces (22 atoms, 375 three-phonon q-points): 5.8 min on 16 vCPUs (AMD EPYC).", "Together these used 56 vCPU-hours."]}}